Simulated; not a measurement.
{"formula": "SrNiIrSi2", "space_group": "I-4m2", "property": "orbital make-up of the electronic states", "method": {"name": "r²SCAN, with Löwdin's projections of the states", "program": "our DFT code", "known_error": "In our tests on 61 crystals, our DFT code and VASP agreed within 0.05 eV on a centre and 1 point on a share nine times in ten, but another choice of orbitals often changes a share by 10 to 60% of itself, and typically moves a centre by 0.1 eV, or by 0.3 for an early metal's d and 0.7 for a metal's p."}, "notes": ["Our DFT code projects the states on free atoms' orbitals, made orthogonal by Löwdin's method, and our own script averages over energy, so counts and shares are approximate.", "A shell's centre is the mean energy of the middle 80% of its filled states, over all its element's atoms, and its marks are the means around their 10% and 90% points. Its count includes its share of the bonds, so a formally empty shell has one too.", "Energies are from the Fermi level, and states are counted down to −12 eV, or −17 for Si 3p. A shell may have gaps between its marks, so its centre is a mean and needn't be a level. Weight in a distant band can pull a mark far out, and the centre too.", "Densities of states are of both spins, and are converged to about 5%, except beside narrow peaks and in dips. Those at the Fermi level are averaged over about 0.1 eV, so beside a steep edge they take in its tail.", "The rest of the states lies in shells that aren't named, such as most elements' outer s, or in no orbital, as between the atoms. Most metals' empty p shells aren't projected on, so their neighbours' counts and shares take in part of that weight.", "The empty d shell of Sr is projected on for the shares, and not for the counts.", "The d shell of Sr is wide enough to take in part of the neighbours' states, so its weight at the Fermi level can be too high.", "These states are calculated without spin–orbit coupling, which would split Ir 5d."], "caution": "The crystal's structure or ground state is in some doubt; see the notes after the results.", "structure": {"cell": {"a": 4.053, "c": 10.56}, "sites": [["Sr", "2a", 0, 0, 0], ["Ni", "2c", 0, 0.5, 0.25], ["Ir", "2d", 0, 0.5, 0.75], ["Si", "4e", 0, 0, 0.3646]], "relaxed_in": "r²SCAN", "starting_structure": "a calculated one from the Alexandria database"}, "values": {"filled_shells": {"Ni 3d": {"electrons_per_atom": 8.9, "centre_eV": -2.53, "lower_mark_eV": -4.0, "upper_mark_eV": -1.4}, "Ir 5d": {"electrons_per_atom": 8.2, "centre_eV": -3.71, "lower_mark_eV": -6.0, "upper_mark_eV": -1.5}, "Si 3p": {"electrons_per_atom": 3.1, "centre_eV": -3.7, "lower_mark_eV": -6.1, "upper_mark_eV": -0.9}}, "states_at_the_fermi_level_per_eV_per_atom": 0.48, "mean_states_per_eV_per_atom_in_ranges_from_the_fermi_level": {"−1.5 to 0 eV": 0.44, "−0.3 to 0 eV": 0.41, "0 to 0.3 eV": 0.52, "0 to 1.5 eV": 0.48}, "shares_at_the_fermi_level_percent": {"Si 3p": 26, "Ni 3d": 25, "Ir 5d": 20, "Sr 4d": 16, "the rest": 13}, "states_at_the_fermi_level_per_eV_per_atom_of_its_element": {"Sr 4d": 0.38, "Ni 3d": 0.6, "Ir 5d": 0.49, "Si 3p": 0.31}}, "ground_state": {"method": "r²SCAN", "program": "our DFT code", "energy_above_hull_meV_per_atom": 42, "magnetic_order": "antiferromagnetic", "kind_of_order_is_decided_in_this_method": false}, "notes_on_the_results": {"notes": ["Within 1.5 eV of the Fermi level the density of states, per eV and atom and averaged over about 0.1 eV, is highest (0.59) at −1.20 eV. Within 1.5 eV of the Fermi level it is lowest (0.26) at the upper end of that range.", "The remaining notes are on the crystal's structure and ground state.", "The magnetic order is undecided, since the lowest states are too close to rank with confidence. DFT often gives a metal weak moments that the real one lacks, so this one's may not be real."]}, "run_times": {"this_property": ["Our DFT code, r²SCAN single point with density of states, 2 runs (10 atoms, 324 k-points, 1,792-point k-mesh for the density of states, spin-polarised): 26 to 29 s each on 16 vCPUs (AMD EPYC).", "Of these, the runs added for the analysis of the shells (methods run: r²SCAN) used 7.7 vCPU-minutes.", "Of these, the runs added for the analysis of the Fermi level (methods run: r²SCAN) used 6.9 vCPU-minutes.", "A calculation may also rest on runs that weren't added for it."]}}